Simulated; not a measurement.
{"formula": "YCo2P2", "space_group": "P4/nmm", "property": "Bader charges", "method": {"name": "r²SCAN, with Bader's analysis of the density", "program": "our DFT code", "known_error": "In our tests on over 100 crystals, our DFT code's and VASP's mean charges of an element differed by 0.01 e in the median, and by about 0.3 e at most, in perchlorates, where our DFT code's match a calculation with all the electrons."}, "notes": ["Sites are numbered by element in the order of the structure's list, and are given only where an element's atoms differ by 0.05 e or more.", "A Bader charge is not an oxidation state: in a salt it's usually smaller, and in an alloy it also counts how the atoms share the space.", "Our own script averages the atoms' charges, and gives any maximum of the density on a bond between two like atoms of a non-metal or metalloid to those atoms.", "Electrons between the atoms, as in an electride, count as an atom's unless the density has a maximum there.", "The remaining notes are on the crystal's structure and ground state.", "r²SCAN puts the magnetic metals Cr, Fe and Co too low in energy beside many of their compounds, so one that has been made can seem unstable, most of all where that element is among its competing phases.", "r²SCAN can give a metal moments that are too large, or that the real one lacks, and can choose the wrong order."], "caution": "The crystal's structure or ground state is in some doubt; see the notes after the results.", "values": {"mean_charges_e": {"Y": 1.74, "Co": -0.11, "P": -0.76}, "charges_of_unlike_sites_e": {"Co1": -0.02, "Co2": -0.21, "P1": -0.57, "P2": -0.95}, "mean_basin_volumes_Å3": {"Y": 13.5, "Co": 11.7, "P": 15.9}}, "structure": {"origin_choice": 2, "cell": {"a": 3.912, "c": 8.975}, "sites": [["Y", "2c", 0.25, 0.25, 0.2556], ["Co", "2a", 0.75, 0.25, 0], ["Co", "2c", 0.25, 0.25, 0.6132], ["P", "2b", 0.75, 0.25, 0.5], ["P", "2c", 0.25, 0.25, 0.8674]], "relaxed_in": "r²SCAN", "starting_structure": "a calculated one from the Alexandria database"}, "ground_state": {"method": "r²SCAN", "program": "our DFT code", "energy_above_hull_meV_per_atom": 43, "magnetic_order": "ferromagnetic", "kind_of_order_is_decided_in_this_method": false}, "notes_on_the_results": {"notes": ["The remaining notes are on the crystal's structure and ground state.", "The crystal lies 43 meV per atom above another structure of this formula, one built by analogy with a form of SmCo₂P₂, in space group I4/mmm.", "The magnetic order is undecided, since the lowest states are too close to rank with confidence."]}, "run_times": {"this_property": ["Our DFT code, r²SCAN single point with Bader charges (10 atoms, 800 k-points, spin-polarised): 46 s on 16 vCPUs (AMD EPYC)."]}}